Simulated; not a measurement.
{"formula": "SrPd2SbAs", "space_group": "I4/mmm", "property": "Bader charges", "method": {"name": "r²SCAN, with Bader's analysis of the density", "program": "our DFT code", "known_error": "In our tests on over 100 crystals, our DFT code's and VASP's mean charges of an element differed by 0.01 e in the median, and by about 0.3 e at most, in perchlorates, where our DFT code's match a calculation with all the electrons."}, "notes": ["A Bader charge is not an oxidation state: in a salt it's usually smaller, and in an alloy it also counts how the atoms share the space.", "Our own script averages the atoms' charges, and gives any maximum of the density on a bond between two like atoms of a non-metal or metalloid to those atoms.", "Electrons between the atoms, as in an electride, count as an atom's unless the density has a maximum there.", "The values leave out spin–orbit coupling."], "values": {"mean_charges_e": {"Sr": 1.45, "Pd": -0.48, "Sb": -0.22, "As": -0.27}, "mean_basin_volumes_Å3": {"Sr": 19.0, "Pd": 21.5, "Sb": 26.5, "As": 20.9}}, "structure": {"cell": {"a": 4.548, "c": 21.164}, "sites": [["Sr", "4e", 0, 0, 0.1301], ["Pd", "4c", 0, 0.5, 0], ["Pd", "4e", 0, 0, 0.3024], ["Sb", "4e", 0, 0, 0.4279], ["As", "4d", 0, 0.5, 0.25]], "relaxed_in": "r²SCAN", "starting_structure": "a calculated one, made by putting other elements into a structure from the Materials Project or the Crystallography Open Database and relaxing it with the learned potential PET-OMat"}, "ground_state": {"method": "r²SCAN", "program": "our DFT code", "energy_above_hull_meV_per_atom": 20, "magnetic_order": "none"}, "notes_on_the_results": {"notes": ["The remaining notes are on the crystal's structure and ground state.", "The crystal lies 20 meV per atom above another structure of this formula, one from OQMD in space group P4/nmm."]}, "run_times": {"this_property": ["Our DFT code, r²SCAN single point with Bader charges (10 atoms, 512 k-points): 38 s on 4 vCPUs (AMD EPYC)."]}}